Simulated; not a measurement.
{"formula": "Sr5Ga2", "space_group": "Ibam", "property": "plasma frequency and Fermi velocity", "method": {"name": "r²SCAN", "program": "The DFT code and BoltzTraP2 26.3.1", "known_error": "In our tests on 28 metals, its plasma frequencies missed the measured ones by 13% in the median and were mostly too high, most of all in the magnets Fe and FeSn, at 1.7 and 2.6 times the measured."}, "notes": ["BoltzTraP2 interpolated the bands from 485 irreducible k-points. The sums over the Fermi surface are at 300 K, without spin–orbit coupling. The plasma frequency is Drude's, unscreened. All electrons are taken to have one mean free path λ, which isn't calculated. Correlations that make electrons heavier are left out."], "caution": "Some of these results are doubtful; see the notes after them.", "structure": {"cell": {"a": 8.053, "b": 16.908, "c": 7.634}, "sites": [["Sr", "4a", 0, 0, 0.25], ["Sr", "8g", 0, 0.2286, 0.25], ["Sr", "8j", 0.138, 0.4169, 0], ["Ga", "8j", 0.246, 0.1203, 0]], "relaxed_in": "r²SCAN", "starting_structure": "a guess, made by putting other elements into another crystal's structure, and relaxing or resizing it with learned potentials"}, "values": {"plasma_frequency_eV": 0.54, "rms_fermi_velocity_1e5_m_per_s": 1.98, "resistivity_times_mean_free_path_1e-16_ohm_m2": 382, "lowest_plasma_frequency_eV": 0.38, "highest_plasma_frequency_eV": 0.67, "resistivity_times_mean_free_path_along_best_axis_1e-16_ohm_m2": 265, "resistivity_times_mean_free_path_along_worst_axis_1e-16_ohm_m2": 684}, "ground_state": {"method": "r²SCAN", "program": "dft", "energy_above_hull_meV_per_atom": 40, "magnetic_order": "none"}, "notes_on_the_results": {"notes": ["The plasma frequency is 0.67 eV along c, 0.54 along a and 0.38 along b, with a root mean square of 0.54. On their own k-mesh, these sums have 0.11 states per eV and atom at the Fermi level.", "The resistivity times λ is 265 × 10⁻¹⁶ Ω m² along c, 380 along a and 684 along b, with a harmonic mean of 382.", "In this method it has few carriers, whose number rests on a slight overlap of the bands, so these figures are only rough.", "The remaining notes are on the crystal's structure and ground state.", "Another structure of this formula, one from Alexandria in space group C2/c, lies 28 meV per atom below the crystal.", "The ground state's bands, in r²SCAN, touch or overlap only slightly, and that functional can close a real gap."]}, "run_times": {"this_property": ["r²SCAN single point with band energies, 7 runs (14 atoms, 96 k-points): from 19 s (bands at 32 k-points) to 1.9 min (bands at 485 k-points) on 16 vCPUs (Intel Xeon), summing to 7.4 min.", "BoltzTraP2, band interpolation and Boltzmann transport, 4 runs (14 atoms): from 2 s (9 bands, 32 irreducible k-points) to 3 s (10 bands, 485 irreducible k-points) on 4 vCPUs (AMD EPYC), summing to 11 s.", "Together these used 2.0 vCPU-hours."]}}